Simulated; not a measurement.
{"property": "capture of carriers at a defect's level", "host": "silicon", "formula": "Si", "space_group": "Fd-3m", "defect": "an interstitial vanadium (V, which isn't a vacancy)", "symbol": "V_i", "level": "(+1/0)", "series": ["Capture at the levels of V_i in silicon", "Capture at the (+1/0) level of V_i in silicon, alone and with a neighbouring defect", "Capture at the (+1/0) level of interstitials in silicon", "Capture at the (+1/0) level of interstitial V, in several hosts"], "method": "Every value is calculated by DFT, and not measured, in our plane-wave PAW DFT code. Each is under its method's name: the screened hybrid HSE06; DD-r²SCAN, which is r²SCAN with a share of 1/ε∞ = 0.089 of unscreened exact exchange; the middle-range hybrid HISS; or plain r²SCAN, whose gap is too narrow. The cell has 216 sites, on r²SCAN's lattice, with a shifted 2×2×2 k-mesh and smooth cutoffs centred on 360 eV (HSE06 and HISS) and 390 eV (DD-r²SCAN and r²SCAN). Each charge's start came from a search of many sites, shapes and spins in r²SCAN and HSE06, on an earlier build. HSE06 relaxed those starts. To find two states that a downhill path joins, one charge's structure is then given the other charge and relaxed. Each method relaxed both states at those spins, and followed each along the line through the minima, with closed shells kept unpolarised. Lower electronic states were searched for at both minima's structures, and not at the other points. The points take a looser SCF tolerance than the default, which moved a test's energy by under 0.2 meV. Where the carrier leaves its orbital on the defect, the difference of the two curves is extended as a straight line. Levels have Kumagai and Oba's correction (Phys. Rev. B 89, 195205), and count from that method's own band edges. Cross-sections follow Alkauskas, Yan and Van de Walle (Phys. Rev. B 90, 075202), on each method's anharmonic curves. All take HSE06's electron–phonon coupling with the bands within 26 meV of the edge, uncorrected for the cell's charge, and a point charge's Sommerfeld factor at HSE06's harmonic mean mass. That analysis is by our own code. There is no spin–orbit coupling, dispersion term, vibrational entropy or narrowing of the gap by vibrations.", "lab_check": {"result": "This kind missed most of the marks that were set before it was compared with measurements. Only its levels passed. The figures are HSE06's, mostly for Si, Ge and GaN, and no gate oxide or silicon nitride was checked.", "levels": "Passed in HSE06 and DD-r²SCAN, and missed in the other two. 55 of 57 were found, and missed by 0.13 eV on average (10% of the gap), and by up to 0.67. DD-r²SCAN's missed by 0.13, HISS's by 0.18 and r²SCAN's by 0.28. Differences within a host missed by 0.14 eV, which is 90% of their mean size, though those over 0.2 eV had the right sign in 93% of pairs. The only three in oxides (Ga₂O₃ and ZnO) were all about 0.4 eV too shallow (34 to 71% of their depth). HSE06's gaps of GaN and AlN are 8% too narrow, and the other hybrids' 5 to 16% too wide. Oxides' gaps may be further off.", "relaxation_energies": "Missed. 20 were too large by 0.17 eV on average (53% of the measured mean), as an offset and not a factor, and the other hybrids' were larger still. In GaN about 0.07 eV of that comes from how the measured ones are defined. Changes within a host were good to 28%, and those over 0.1 eV had the right sign in 96% of pairs. Ten phonon energies were 37% too low, largely as they leave out the ions beyond the cell.", "light": "Missed. All 16 energies were too low, by 0.45 eV on average (17%; DD-r²SCAN's missed by 12% and HISS's by 11%) and by up to 1.3 in ZnO, though changes over 0.2 eV within a host all had the right sign. Ten widths in GaN were within 11% on average, but their order was unreliable.", "cross_sections": "Missed badly. 30 of 44 got a value. The 16 that release under three times their relaxation energy were off by a median factor of 10, and by up to 10⁵. The other 14 were off by a median factor of about 6,000, and by up to 10¹⁰ or more, nearly all too low, as were all 7 at attractive centres.", "barriers": "Missed. The cross-sections' own had a value for only 11, which missed by 0.02 eV on average, or as much as their size. Of the 16 classical barriers on the curves, 8 were under 0.1 eV, and the rest were 0.12 to 2.3 eV. So a high barrier or a small cross-section here doesn't show that the real capture is slow."}, "known_error": "A random sample, of 69 levels of 25 defects, was repeated in HSE06 in a cell about twice as large, at one k-point. In gaps over 2 eV the levels moved by 0.3% of the gap on average, the relaxation energies by 1.5% of their mean and the barriers by 5% of theirs. In narrower gaps those were 1.3%, 7% and 27%, the last mostly in a few cases. Cross-sections typically moved under twofold, but at worst by over 10⁵ (in Ge). By the later, fuller set of those repeats, about one in nine distances between the minima, and one in seven Huang–Rhys factors, moved by 10% or more. Searching 26 crossings in all coordinates changed their barriers by about 20% of their mean, and lowered 5 by over 0.1 eV. In a small cell, VASP's HSE06 repeated 172 sums of the two relaxation energies to 0.3% of their mean in the wider gaps, and to 0.5% in the narrower. In one more it ended in another electronic state, and was 55% higher. A barrier that rests on an extended curve is rough. Searching 61 defects again, with three times the random moves, found a lower state at 7 of their 183 stable charges (4%).", "definitions": "Q is the mass-weighted distance along the straight line from the higher charge's minimum (x = 0) to the lower's (x = 1). A charge's relaxation energy is its energy at the other's structure above its own minimum. Its phonon energy is from the cell's curvature along Q about that minimum, and its Huang–Rhys factor counts the phonons in its relaxation. A barrier on the curves is the least classical energy at which the two states meet, with the carrier at its band's edge. Tunnelling or a crossing off the line can make a real activation energy far lower, and a repulsive centre's field adds to it. Marcus's is (released − λ)²/4λ, for the mean relaxation energy λ, where the two are within twofold. A capture is inverted if it releases more than the final charge's relaxation energy. Light's energies are vertical ones, between the level and that band's edge. They're given where they lie in the gap and both charges keep the carrier on the defect, and don't show that it glows. A width is at half height, for a Gaussian. It takes one vibration along the line for all those in the cell, and so is narrower than they would give wherever soft and stiff ones both take part. A cross-section is for direct capture by many phonons alone, into one final structure, and is the coefficient over √(3kT/m), with the density-of-states mass. It leaves out capture through excited or hydrogen-like states, other vibrations, Auger capture and light, so a real one can be far larger. The carrier is taken to be in its band, though many oxides trap holes by themselves. A host's atom between the sites, with an empty site beside it, has sometimes just swung aside by about 1 Å, with its bonds whole. A small v is a vacancy.", "notes_with_values_in_HSE06_unless_they_name_another_method": ["Some of these results are doubtful; see the notes after them."], "band_gap_eV": {"HSE06": 1.14, "DD-r²SCAN": 1.15, "HISS": 1.42, "r²SCAN": 0.77}, "level_above_valence_band_eV": {"HSE06": 0.98, "DD-r²SCAN": 0.86, "HISS": 1.38, "r²SCAN": 0.57}, "distance_between_the_minima_u½Å": {"HSE06": 0.52, "DD-r²SCAN": 0.48, "HISS": 0.56, "r²SCAN": 0.44}, "longest_move_of_an_atom_Å": {"HSE06": 0.03, "DD-r²SCAN": 0.03, "HISS": 0.03, "r²SCAN": 0.03}, "states": [{"charge": 1, "net_spin_μB": 4, "structure_in_HSE06": "One V lies between the sites, with 10 Si at 2.48 to 2.75 Å.", "relaxation_energy_eV": {"HSE06": 0.03, "DD-r²SCAN": 0.03, "HISS": 0.04, "r²SCAN": 0.02}, "phonon_energy_meV": {"HSE06": 31, "DD-r²SCAN": 31, "HISS": 32, "r²SCAN": 31}, "Huang_Rhys_factor": {"HSE06": 1.0, "DD-r²SCAN": 0.88, "HISS": 1.2, "r²SCAN": 0.72}}, {"charge": 0, "net_spin_μB": 5, "structure_in_HSE06": "One V lies between the sites, with 10 Si at 2.48 to 2.72 Å.", "relaxation_energy_eV": {"HSE06": 0.03, "DD-r²SCAN": 0.03, "HISS": 0.04, "r²SCAN": 0.02}, "phonon_energy_meV": {"HSE06": 31, "DD-r²SCAN": 31, "HISS": 31, "r²SCAN": 30}, "Huang_Rhys_factor": {"HSE06": 0.99, "DD-r²SCAN": 0.86, "HISS": 1.2, "r²SCAN": 0.7}}], "electron_capture": {"reaction": "V_i(+1) + e⁻ → V_i(0)", "centre": "attractive", "energy_released_eV": {"HSE06": 0.16, "DD-r²SCAN": 0.29, "HISS": 0.04, "r²SCAN": 0.21}, "barrier_on_the_curves_eV": {"HSE06": 0.15, "DD-r²SCAN": 0.87, "HISS": 0.0, "r²SCAN": 0.55}, "Marcus's_barrier_eV": {"HSE06": 0.13, "DD-r²SCAN": 0.64, "HISS": 0.0, "r²SCAN": 0.39}, "emitted_light_eV": {"HSE06": 0.13, "DD-r²SCAN": 0.26, "r²SCAN": 0.19}, "its_width_at_0_K_eV": {"HSE06": 0.07, "DD-r²SCAN": 0.07, "r²SCAN": 0.06}, "absorbed_light_that_frees_the_carrier_eV": {"HSE06": 0.19, "DD-r²SCAN": 0.32, "HISS": 0.08, "r²SCAN": 0.23}, "doubts_on_the_cross_section": "In HSE06 the capture releases over three times its relaxation energy, where one vibration gives far too little, and other routes usually take over. An attractive centre often captures much faster through its hydrogen-like states.", "direct_multiphonon_cross_section_at_300_K_cm²": {"HSE06": 5.5e-16, "DD-r²SCAN": 2.9e-19, "HISS": 2.6e-15, "r²SCAN": 1.3e-17}, "its_range_among_the_hybrids_in_decades": 4.0, "in_HSE06": {"coupling_eV_per_u½Å": 0.0078, "coupling_taken_at": "V_i(0)", "Sommerfeld_factor_at_300_K": 7.4, "coefficient_at_300_K_cm³_per_s": 1.1e-08, "cross_section_cm²": {"150 K": 5.3e-16, "450 K": 6.5e-16}, "its_activation_energy_near_300_K_eV": 0.01}}, "hole_capture": {"reaction": "V_i(0) + h⁺ → V_i(+1)", "centre": "neutral", "energy_released_eV": {"HSE06": 0.98, "DD-r²SCAN": 0.86, "HISS": 1.38, "r²SCAN": 0.57}, "barrier_rests_on_an_extended_curve_in": "HSE06, DD-r²SCAN and r²SCAN", "barrier_on_the_curves_eV": {"HSE06": "over 2.5", "DD-r²SCAN": "over 2.5", "HISS": "over 2.5", "r²SCAN": "over 2.5"}, "Marcus's_barrier_eV": {"HSE06": "over 2.5", "DD-r²SCAN": "over 2.5", "HISS": "over 2.5", "r²SCAN": "over 2.5"}, "emitted_light_eV": {"HSE06": 0.95, "DD-r²SCAN": 0.83, "HISS": 1.34, "r²SCAN": 0.54}, "its_width_at_0_K_eV": {"HSE06": 0.07, "DD-r²SCAN": 0.07, "HISS": 0.08, "r²SCAN": 0.06}, "absorbed_light_that_frees_the_carrier_eV": {"HSE06": 1.01, "DD-r²SCAN": 0.88, "HISS": 1.42, "r²SCAN": 0.59}, "doubts_on_the_cross_section": "In HSE06 the capture releases over three times its relaxation energy, where one vibration gives far too little, and other routes usually take over. The coupling along the line is very weak, as it is where symmetry forbids it, so other vibrations, or a band just past the edge, may carry the capture.", "direct_multiphonon_cross_section_at_300_K_cm²": {"HSE06": "under 1e-24", "DD-r²SCAN": "under 1e-24", "HISS": "under 1e-24", "r²SCAN": "under 1e-24"}, "in_HSE06": {"coupling_eV_per_u½Å": 0.0001, "coupling_taken_at": "V_i(+1)", "Sommerfeld_factor_at_300_K": 1.0}}, "agreement_between_methods": {"the_level_lies": {"in the gap's upper half": "HSE06, DD-r²SCAN, HISS and r²SCAN"}, "the_lower_barrier_on_the_curves_is": {"the electron's": "HSE06, DD-r²SCAN, HISS and r²SCAN"}, "the_electron's_capture_is": {"inverted": "HSE06, DD-r²SCAN, HISS and r²SCAN"}, "the_hole's_capture_is": {"inverted": "HSE06, DD-r²SCAN, HISS and r²SCAN"}, "range_of_λ_among_the_hybrids_as_percent_of_its_mean": 31}, "atoms_in_HSE06": {"orbital_that_takes_the_carrier": "By Löwdin's projections at x = 0.5 and one k-point, which can make like atoms differ, it has 47% on V1 (mostly d), 7% on Si1 (mostly p), 7% on Si4 (mostly p), 7% on Si2 (mostly p) and 7% on Si3 (mostly p), and 6% on the half of the atoms that is furthest from the defect.", "bonds_and_near_distances_that_change_most_Å_from_+1_to_0": ["Si10–V1 2.751 → 2.723", "Si9–V1 2.751 → 2.723", "Si8–V1 2.745 → 2.723", "Si7–V1 2.745 → 2.724", "Si6–V1 2.744 → 2.723", "Si5–V1 2.744 → 2.724"], "columns": "atom | place at x = 0, in Å from the defect's middle | move to x = 1, in Å | moments at x = 0 and 1, in μB", "nearest_atoms": ["V1 | 0.00 0.00 0.00 | 0.00 0.00 0.00 | 2.60 2.79", "Si1 | -1.43 1.43 1.43 | -0.01 0.00 0.00 | 0.11 0.18", "Si2 | 1.43 -1.43 1.43 | 0.01 0.00 0.00 | 0.11 0.18", "Si3 | 1.43 1.43 -1.43 | 0.01 0.00 0.00 | 0.11 0.18", "Si4 | -1.43 -1.43 -1.43 | -0.01 0.00 0.00 | 0.11 0.18", "Si5 | 0.00 0.00 2.74 | 0.00 0.00 -0.02 | 0.09 0.10", "Si6 | 0.00 2.74 0.00 | 0.00 -0.02 0.00 | 0.09 0.10", "Si7 | 0.00 -2.75 0.00 | 0.00 0.02 0.00 | 0.09 0.10", "Si8 | 0.00 0.00 -2.75 | 0.00 0.00 0.02 | 0.09 0.10", "Si9 | 2.75 0.00 0.00 | -0.03 0.00 0.00 | 0.08 0.10", "Si10 | -2.75 0.00 0.00 | 0.03 0.00 0.00 | 0.08 0.10"]}, "curves_in_HSE06": {"columns": "x | Q in u½Å | the cell's energy in eV above its own minimum, of V_i(+1) | of V_i(0). Brackets mark a point that the curve leaves out, as one charge's electrons are changing their state there or before it, and a dash one that wasn't obtained.", "points": ["-9.43 | -4.93 | 2.591 | 3.027", "-6.85 | -3.58 | 1.393 | 1.757", "-4.44 | -2.32 | 0.594 | 0.862", "-2.12 | -1.11 | 0.137 | 0.290", "0.00 | 0.00 | 0.000 | 0.030", "0.50 | 0.26 | 0.008 | 0.008", "1.00 | 0.52 | 0.031 | 0.000", "3.14 | 1.64 | 0.314 | 0.143", "5.37 | 2.81 | (0.897) | 0.607", "7.59 | 3.97 | – | 1.407", "9.89 | 5.17 | – | 2.608"]}, "host_crystal": {"primitive_cell_Å": ["0.0000 2.7221 -2.7221", "-2.7221 -2.7221 0.0000", "0.0000 2.7221 2.7221"], "supercell_matrix": [[-3, -6, -3], [-3, 0, 3], [-3, 0, -3]], "nearest_image_Å": 16.3, "means_over_directions_in_HSE06": {"optical_permittivity": 11.22, "static_permittivity": 11.2}, "masses_of_one_band_and_valley_in_HSE06": {"electron": {"density_of_states": 0.32, "harmonic_mean": 0.26}, "hole": {"density_of_states": 0.57, "harmonic_mean": 0.22}}}, "notes_on_the_results": {"notes_with_values_in_HSE06_unless_they_name_another_method": ["In the search for starts V_i(0) had another spin within 0.1 eV, so its spin is undecided.", "In r²SCAN the search's lowest V_i(0) had a net spin of 1 μB, but that method's values here are at HSE06's spin."]}, "run_times": ["HSE06 relaxation and search for lower electronic states in our DFT code, 3 runs (217 atoms): 150 to 231 s each on one H200.", "HSE06 in our DFT code: both charges' relaxations, the points of both curves, and the searches for lower electronic states (217 atoms): 866 s on one H200.", "HSE06 relaxation of the perfect supercell, and band edges in the primitive cell, in our DFT code (216 atoms): 15 s on one H200.", "HSE06 electron–phonon couplings with the band edges in our DFT code (217 atoms): 506 s on one H200.", "DD-r²SCAN in our DFT code: both charges' relaxations, the points of both curves, and the searches for lower electronic states (217 atoms): 1,121 s on one H100.", "DD-r²SCAN relaxation of the perfect supercell, and band edges in the primitive cell, in our DFT code (216 atoms): 20 s on one H200.", "HISS in our DFT code: both charges' relaxations, the points of both curves, and the searches for lower electronic states (217 atoms): 624 s on one H200.", "HISS relaxation of the perfect supercell, and band edges in the primitive cell, in our DFT code (216 atoms): 27 s on one H200.", "r²SCAN in our DFT code: both charges' relaxations, the points of both curves, and the searches for lower electronic states (217 atoms): 2,541 s on 32 vCPUs (AMD EPYC).", "r²SCAN relaxation of the perfect supercell, and band edges in the primitive cell, in our DFT code (216 atoms): 44 s on 32 vCPUs (AMD EPYC)."]}